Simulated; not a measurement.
{"formula": "RbLiFe2Cl8", "space_group": "C2/m", "property": "magnetic ground state among collinear orders", "method": {"name": "r²SCAN+U+rVV10 (U = 2.5 eV on Fe)", "program": "dft", "known_error": "On oxides and halides with a U in our tests, it told rightly whether a magnet has a net moment or is an antiferromagnet in 158 of 184, missed measured ordered moments by 0.3 μB on average, and gave an order to 10 of 11 that really have none. Its competing phases and elements may have used any of our builds. Put on one zero, their energies agreed within 0.13 meV per atom in nine of ten, but about one magnetic run in fifty ended in another state."}, "notes": ["The moments are spins alone, and a site's is that within a sphere whose radius is about 0.4 of its atom's shortest bond.", "A label such as Cl1 counts that element's sites, in the structure's order.", "In our tests on five chlorides and bromides, the gap in r²SCAN with a U was up to 1.5 eV too narrow."], "caution": "Some of these results are doubtful; see the notes after them.", "values": {"magnetic_order": "antiferromagnetic", "kind_of_order_is_decided_in_this_method": true, "net_moment_μB_per_formula_unit": 0.0, "site_moments_μB": {"Fe": [3.9, -3.9], "Cl1": [0.15, -0.15], "Cl2": [0.15, -0.15], "Cl3": [0.13, -0.13]}, "list_of_orders": [{"order": "the ground state's order (spins opposed in all of the Fe–Fe pairs at 4.66 Å, none at 5.37 Å and half at 5.70 Å)", "energy_meV_per_magnetic_atom": -3.1}, {"order": "spins opposed in all of the Fe–Fe pairs at 4.66 Å, all at 5.37 Å and half at 5.70 Å", "energy_meV_per_magnetic_atom": -2.6}, {"order": "spins opposed in none of the Fe–Fe pairs at 4.66 Å, none at 5.37 Å and half at 5.70 Å", "energy_meV_per_magnetic_atom": -2.3}, {"order": "spins opposed in none of the Fe–Fe pairs at 4.66 Å, all at 5.37 Å and half at 5.70 Å", "energy_meV_per_magnetic_atom": -1.9}, {"order": "parallel spins", "energy_meV_per_magnetic_atom": 0}]}, "structure": {"cell": {"a": 10.13, "b": 7.153, "c": 9.167, "beta": 100.13}, "sites": [["Rb", "2a", 0, 0, 0], ["Li", "2c", 0, 0, 0.5], ["Fe", "4i", 0.3985, 0, 0.709], ["Cl", "4i", 0.2467, 0, 0.5063], ["Cl", "4i", 0.3196, 0, 0.9184], ["Cl", "8j", 0.0291, 0.2503, 0.7075]], "relaxed_in": "r²SCAN+U+rVV10 (U = 2.5 eV on Fe)", "starting_structure": "a calculated one from the Alexandria database"}, "ground_state": {"method": "r²SCAN+U+rVV10", "program": "dft", "energy_above_hull_meV_per_atom": 26}, "notes_on_the_results": {"notes": ["By their coarse meshes of k-points, the list's energies can be several meV off.", "Spins are opposed in all of the Fe–Fe pairs at 4.66 Å and in none at 5.37 Å. The spins form (1 1 −1) layers 1.9 to 3.2 Å apart, two up and two down.", "This is the lowest state found from 18 collinear starts. The list's distances and energies, per Fe, are from rougher runs with fewer k-points, on the structure relaxed from parallel spins. With the full k-points, and relaxed only where that promised a gain, this state lies 3.1 meV per Fe below parallel spins. Relaxing this order promised next to no gain, so its structure is the one to which the parallel start relaxed. The list leaves out further states, from −1.2 up."]}}